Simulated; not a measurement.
{"formula": "BaPd2S4", "space_group": "P2_1/m", "property": "point defect", "of": {"defect": "Se on S's site", "site": ["S", "2e", 0.7964, 0.25, 0.5094]}, "method": {"name": "HSE06 supercell at one k-point, with the atoms held where r²SCAN left them after a search in PBEsol, and corrected for its size", "program": "VASP 6.6.1, with our DFT code for the band gap and the permittivities, and pydefect 0.10.1 for the correction", "known_error": "This sort of defect wasn't checked systematically, but donors' levels deeper than 0.1 eV were 0.3 eV from measured ones on average, and anion vacancies' 0.5 eV."}, "notes": ["VASP then ran HSE06 on one of the defect's structures and on the perfect cell, with the atoms held. Those are the states that were stable in r²SCAN or might become so, and the hybrid hasn't tested any other charge. The valence-band top is the perfect cell's highest level, moved by r²SCAN's step from its k-point to the true top, and the gap of 1.8 eV is HSE06's by our DFT code.", "An electron that might trap itself beside it wasn't sought. Only the nearest neighbours are listed, so longer bonds may be left out."], "values": {"host_band_gap_eV": 1.78, "stable_charges": [0], "transition_levels": []}, "structure": {"cell": {"a": 6.753, "b": 6.82, "c": 7.269, "beta": 110.05}, "sites": [["Ba", "2e", 0.285, 0.25, 0.4945], ["Pd", "2a", 0, 0, 0], ["Pd", "2e", 0.517, 0.25, 0.0109], ["S", "2e", 0.0263, 0.25, 0.7876], ["S", "2e", 0.7964, 0.25, 0.5094], ["S", "4f", 0.3675, 0.0046, 0.1443]], "relaxed_in": "r²SCAN", "starting_structure": "a calculated one from the Materials Project"}, "ground_state": {"method": "r²SCAN", "program": "our DFT code", "energy_above_hull_meV_per_atom": 0, "magnetic_order": "none"}, "notes_on_the_results": {"notes": ["Charges from +2 to −4 were calculated, in a supercell of 56 atoms whose images lie 10.5 Å apart. There, at one mean-value k-point, away from Γ, VASP relaxed 25 defect structures with PBEsol, and then, with r²SCAN, the best at each charge that the defect held. A relaxation stops, often at its first step in the second functional, once it is predicted to gain under 4 meV more in the first or 8 meV in the second, and that gain is counted. One that runs out of steps may have up to 50 meV left. The size correction (after Kumagai and Oba) uses a static permittivity of 12.5 to 15.5 by axis. Of three sites it is on the one that is lowest at a charge of 0, by 0.10 and 0.21 eV in PBEsol. Its other charges were started only there, and on another site its levels may differ.", "The defect is neutral at every Fermi level, with no level found in the gap. No positive state was found to be stable in the gap. No negative state was found to be stable in the gap.", "Counting from the valence-band top, the study from r²SCAN's energies, in the same gap, has no level in the gap.", "At a charge of 0, it has 1 S at 2.26 Å, where S had 1 S at 2.09 Å.", "The remaining notes are on the crystal's structure and ground state.", "At its size, the gap in r²SCAN is typically 20 to 40% too narrow, by our tests, and can be under half the real one."]}, "run_times": {"this_property": ["Our DFT code, r²SCAN single point (14 atoms, 36 k-points): 8 s on 4 vCPUs (AMD EPYC).", "Our DFT code, HSE06 single point with band energies (14 atoms, 48 k-points, bands at 3 k-points): 3.5 min on 16 vCPUs (AMD EPYC).", "Our DFT code, r²SCAN single point with band energies (14 atoms, 72 k-points, bands at 4 k-points): 13 s on 4 vCPUs (AMD EPYC).", "Our DFT code, r²SCAN DFPT Γ-point phonons, permittivity and Born charges with their ground state (14 atoms, 72 k-points, further k-points of its own for the field's response): 58 s on 16 vCPUs (AMD EPYC).", "pydefect, finite-size charge corrections, 24 runs: 2 s each on 4 vCPUs (AMD EPYC), summing to 48 s.", "Its runs, timed or not, include those on the perfect crystal, and the semilocal search for the defect's structures."]}}